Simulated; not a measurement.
{"formula": "Na2AgSnCl6", "space_group": "R3", "property": "Mössbauer parameters", "of": {"nucleus": "119Sn"}, "method": {"name": "r²SCAN+rVV10", "program": "dft", "known_error": "In our tests its isomer shifts missed 27 measured ones by 0.12 mm/s on average, and its splittings were typically a quarter off, and too large for tin(II)."}, "notes": ["The parameters are for atoms at rest. Velocities are for the γ ray of 23.87 keV. The splitting has the sign of eQVzz, for the excited level's tabulated quadrupole moment Q of −132 mb (Stone, IAEA, INDC(NDS)-0833, 2021).", "The isomer shift is against CaSnO₃ or SnO₂, from the density at the nucleus by a straight line that is fitted to the measured shifts of 27 sites. How well it ranks similar crystals hasn't been tested.", "Spin–orbit coupling is left out, which can move the gradients at and beside Sn. In our tests it moved some heavy elements' by next to nothing, and Bi's in Bi₂Se₃ by over half."], "caution": "The crystal's structure or ground state is in some doubt; see the notes after the results.", "structure": {"cell": {"a": 6.821, "c": 18.495}, "sites": [["Na", "3a", 0, 0, 0], ["Na", "3a", 0, 0, 0.4951], ["Ag", "3a", 0, 0, 0.1956], ["Sn", "3a", 0, 0, 0.6919], ["Cl", "9b", 0.0403, 0.352, 0.2696], ["Cl", "9b", 0.0422, 0.702, 0.7695]], "relaxed_in": "r²SCAN+rVV10", "starting_structure": "a calculated one from the Alexandria database"}, "values": {"sites": {"Sn": {"isomer_shift_mm_per_s": 2.93, "quadrupole_splitting_mm_per_s": 0.02, "Vzz_1e21_V_per_m2": -0.2, "asymmetry": 0, "Vzz_axis": "along c"}}}, "ground_state": {"method": "r²SCAN+rVV10", "program": "dft", "energy_above_hull_meV_per_atom": 67, "magnetic_order": "none"}, "notes_on_the_results": {"notes": ["By Löwdin's projections, Sn's valence shell holds 1.58 s and 1.55 p electrons, of which the p orbital along the axis of Vzz holds 0.52 electrons, and the two across it 0.52 each on average. These counts move charge from anions to cations, so they compare only between sites with like neighbours, and to about 0.03 electron. In our tests an imbalance of under 0.2 electron followed the gradient poorly. In a few test crystals an s electron was worth about +3.6 mm/s of shift, and a p electron −0.4.", "The remaining notes are on the crystal's structure and ground state.", "In our runs, under 1% of the halogen-rich crystals that began from a measured structure were metals without moments. So the real crystal may distort, split its valences or take moments, and have a gap, though HSE06 seldom opened one in such a metal's own structure."]}, "run_times": {"this_property": ["r²SCAN+rVV10 single point with electric field gradients, 2 runs (10 atoms): 15 s (800 k-points) and 25 s (12×12×12 k-mesh) on 16 vCPUs (AMD EPYC).", "r²SCAN+rVV10 single point (10 atoms, 432 k-points): 13 s on 16 vCPUs (AMD EPYC).", "Together these used 14 vCPU-minutes."]}}